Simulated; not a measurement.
{"formula": "C12H14N4S2", "space_group": "P-1", "property": "effective masses", "method": {"name": "r²SCAN+rVV10 without spin–orbit coupling or phonons, as the bare bands' conductivity masses, averaged over each edge's carriers at 300 K", "program": "The DFT code and BoltzTraP2 26.3.1", "known_error": "We have no test on crystals of molecules or on bands as narrow as its electrons', whose masses depend strongly on the functional, and whose real carriers often hop as small polarons."}, "notes": ["A carrier's mass is the harmonic mean over directions.", "The distance to the next band is the least at one k-point, among the states within 0.1 eV of the edge.", "Values are capped at 50 mₑ. A heavier mass is only rough, and the interpolation's noise can make it far too light.", "Coordinates of k are in the reciprocal axes of the conventional cell.", "The remaining notes are on the crystal's structure and ground state.", "In a crystal of molecules, the gap in r²SCAN+rVV10 was typically 35 to 45% narrower than by G₀W₀ in our tests."], "values": {"electron_mass_mₑ": 3.6, "electron_masses_by_direction_mₑ": {"at 2° from a": 1.4, "at 3° from the normal to the ab plane": 12, "normal to the ac plane": "over 50"}, "electron_density_of_states_mass_mₑ": 6.7, "effective_density_of_conduction_states_at_300_K_per_cm3": 4.3e+20, "conduction_bottom_at": "zone-boundary point k = (0, 0, 0.5)", "distance_to_the_next_conduction_band_eV": 0.17, "hole_mass_mₑ": 2.2, "hole_masses_by_direction_mₑ": {"at 7° from [1−11]": 0.97, "at 17° from a": 4.2, "at 10° from [1−1−1]": 14}, "hole_density_of_states_mass_mₑ": 4.6, "effective_density_of_valence_states_at_300_K_per_cm3": 2.5e+20, "valence_top_at": "near k = (0.53, 0.33, 0.26)", "distance_to_the_next_valence_band_eV": 0.4}, "structure": {"cell": {"a": 5.301, "b": 7.508, "c": 8.177, "alpha": 85.84, "beta": 85.04, "gamma": 78.4}, "sites": [["C", "2i", 0.011, 0.2853, 0.1635], ["C", "2i", 0.014, 0.7763, 0.1501], ["C", "2i", 0.202, 0.1499, 0.934], ["C", "2i", 0.2191, 0.6705, 0.062], ["C", "2i", 0.3299, 0.2396, 0.4231], ["C", "2i", 0.3662, 0.0371, 0.4703], ["H", "2i", 0.0248, 0.7991, 0.2781], ["H", "2i", 0.2189, 0.0103, 0.566], ["H", "2i", 0.3692, 0.0618, 0.8759], ["H", "2i", 0.3377, 0.965, 0.3638], ["H", "2i", 0.3586, 0.3159, 0.5267], ["H", "2i", 0.3964, 0.607, 0.1181], ["H", "2i", 0.4647, 0.2682, 0.3204], ["N", "2i", 0.2092, 0.639, 0.9049], ["N", "2i", 0.2174, 0.18, 0.0919], ["S", "2i", 0.0077, 0.3423, 0.368]], "relaxed_in": "r²SCAN+rVV10", "starting_structure": "a measured one from the Crystallography Open Database"}, "ground_state": {"method": "r²SCAN+rVV10", "program": "dft", "energy_above_hull_meV_per_atom": 216, "magnetic_order": "none"}, "notes_on_the_results": {"notes": ["Electrons, whose edge lies at the zone-boundary point k = (0, 0, 0.5): 1.35 mₑ at 2° from a, 12.5 at 3° from the normal to the ab plane and 55 normal to the ac plane, with a harmonic mean of 3.59. Their density-of-states mass, with all bands and valleys, is 6.66 mₑ. At the edge's own wavevector, the next band lies 0.25 eV higher. Among the states within 0.1 eV of the edge, that vertical distance falls to about 0.17 eV.", "The remaining notes are on the crystal's structure and ground state.", "Its volume ends 7% smaller than in the measured structure from which it began. The calculation leaves out thermal and zero-point expansion."]}, "run_times": {"this_property": ["r²SCAN+rVV10 single point with band energies, 6 runs (32 atoms, 36 k-points): from 5 s (bands at 2 k-points) to 20 s (bands at 320 k-points) on 16 vCPUs, summing to 80 s.", "BoltzTraP2, band interpolation and Boltzmann transport (32 atoms, 4 bands, 608 irreducible k-points): 5 s on 4 vCPUs (AMD EPYC).", "Together these used 22 vCPU-minutes."]}}